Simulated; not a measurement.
{"step": "RuCl2(CO)3* → RuCl(CO)3* + Cl*", "covered_by": "CH3*, 6 in the cell, or 5.6 a nm²", "face": "RuAl(100)", "about": "Part of a network of reactions for the thermal atomic layer deposition of RuAl on itself. The slab was cut from the crystal at rev-vdW-DF2's lattice (a = 2.993 Å), and is 8.8 Å thick, with its lowest 57% of atoms held and Al outermost. In rev-vdW-DF2 it had the lowest surface energy of 8 endings of 5 low-index faces that aren't polar, each in its smallest cell, at chemical potentials midway between those of the film's equilibria with its two neighbouring solids. In rev-vdW-DF2's tests of this slab with Cl, CO and an adatom, a finer k-mesh than the energies' moved an energy of adsorption by up to 0.02 eV (0.9%), a wider cell (where the site was the same) by 0.02 eV (0.9%), and more held layers by 0.02 eV (1.2%), where the percentages are of those energies' mean size.", "method": "Plane-wave PAW DFT in our DFT code. rev-vdW-DF2 made the structures and vibrations, from starts that learned potentials proposed, and r²SCAN+rVV10, optB88-vdW and RPBE are single points on those structures. optB88-vdW is close kin to rev-vdW-DF2, so their agreement shows little. RPBE has no dispersion, so it binds large fragments too weakly, to the slab and to each other. A star marks what is adsorbed. Energies are electronic, with no zero-point energy unless they say so. PET-MAD ran with D3 dispersion. The slab is Al48Ru36, with its lowest 48 atoms held, in a cell of 1.07 nm² by 27.5 Å, with a dipole correction. Its k-mesh is 2×2 shifted for structures and 3×3 for energies, which are extrapolated from a Gaussian smearing of 0.2 eV. Each energy had a search for lower electronic states. rev-vdW-DF2's also tested for a magnet, and the other methods have spin only where it found one. In a bond or a structure the slab's atoms are marked (s) and the layer's (l), and z is from the slab's highest atom under the layer alone. Atoms count as bonded within 1.22 times the sum of their covalent radii plus 0.1 Å, and hollows of different stacking aren't told apart. Wavenumbers are with the slab held still, so by the reduced mass the stretch of a bond to one of its atoms is too low, by up to about half where that atom is much the lighter. The layer is held still too, so the stretch of a heavy atom's bond to one of its light atoms can be several times too low. The layer's copies are spectators, and whatever the equation names is added to them. Every structure has that same count, which stay whole on the slab but are arranged anew, and its energy is taken against the layer alone, as its own search arranged it, which needn't be the lowest way. What is added can squeeze the spectators into the rest of a small cell, which can cost more than on a wide face at this coverage. Only a metal atom that is added, bare or in a complex, may bond to spectators, and not if one of its ligands is their like. Any other bond to one counts as another species, and so as another step. Whether such a layer would form, or last at a process's temperature, isn't tested here. Each reactant and product is at its lowest found, in a cell of its own with the whole layer. But RuCl2(CO)3* was sought by landing the free molecule, so a lower form may lie behind a barrier. A path may pass through such a form, and the values still count from the given one.", "the_layer_alone_in_rev-vdW-DF2": {"copies_by_their_bonds": {"C to 1 Al": 6}}, "search": "The learned potential PET-MAD began 18 scans and 40 guesses with the bonds half made, tried tops in 64 further arrangements of the spectators, and refined the lowest. DFT tried 3 of its lowest paths, and a lower one may exist. Moves between sites, of the spectators too, are taken to be faster than the step.", "known_errors": ["Against 15 barriers of small molecules on Ru, Rh, Ir and NiAl, derived from measurements (three are those of functionals that match molecular beams, one of them RPBE), the mean absolute error was 0.41 eV (46% of the mean size) in rev-vdW-DF2, 0.50 (55%) in r²SCAN+rVV10, 0.35 (39%) in optB88-vdW and 0.16 (18%) in RPBE. On average rev-vdW-DF2 put the 7 from the gas 0.56 eV (77%) too low, the 5 splittings on the surface 0.29 eV (31%) too low and the 3 recombinations 0.28 eV (22%) too high. In rev-vdW-DF2, 29 differences between them of over 0.2 eV (0.87 on average) were 58% off, and 86% had the right sign. So rev-vdW-DF2 missed our pass mark (0.2 eV and 25%, with differences under 50% off and 85% right in sign). RPBE met it. Trends between faces are barely tested. No measured case had a halogen, a precursor or a large ligand, or was on Mo or a silicide.", "In all 26 whole reactions that were checked against tabulated enthalpies (of metal halides, carbonyls and RuO₄), all four methods put the way from the gaseous precursor to the film too far uphill, by a mean 1.6 to 1.9 eV a molecule (47% to 57% of the mean size). Their spread doesn't show this error, and how it's shared among the steps is unknown.", "That check is of clean faces. Among spectators only two values were checked, water's binding among O on Ru and CO's barrier to burning among O on Rh (with 0.44 of a layer, against the measured 0.5), and the mean absolute error was 0.18 eV (20% of the mean size) in rev-vdW-DF2, 0.33 (37%) in r²SCAN+rVV10, 0.18 (21%) in optB88-vdW and 0.27 (30%) in RPBE. These are too few for a pass.", "A lower arrangement may exist. A fragment that is no step's reactant has seldom had such a start.", "Of 161 random states and tops on covered faces, a search twice as long from another seed found one lower by over 0.1 eV for 29 (18%), by 1.12 eV at most, and only a higher one for 25. It found one for 1 of the 2 that had none.", "In 14 random cases with no spin in the narrower cells, VASP's r²SCAN+rVV10 gave the saddles' heights over their two ends within 0.008 eV of this program's on average (1.0% of their mean size), and 0.04 eV at worst."], "outcome": "The top is a saddle that was converged on DFT's forces, with a negative curvature along its mode. DFT relaxations from its two sides gave the structures before and after it. Those could stop at 0.05 eV/Å, so either may be a shelf and no true minimum.", "top_above_the_reactants_eV": {"covered": {"rev-vdW-DF2": 0.48, "r²SCAN+rVV10": 0.6, "optB88-vdW": 0.51, "RPBE": 0.77, "range": "0.29 eV, 49% of their mean size (0.12 eV without RPBE)"}}, "top_above_the_free_molecule_eV": {"covered": {"rev-vdW-DF2": -2.24, "r²SCAN+rVV10": -2.37, "optB88-vdW": -2.42, "RPBE": 0.32, "range": "2.74 eV, 149% of their mean size (0.18 eV without RPBE)", "signs": "differ, but only by RPBE's"}}, "rates": {"about": "By transition-state theory, at kT/h over the highest in free energy of the top and the two sides, with no tunnelling, diffusion or count of equivalent paths. Where two fragments meet, a constant is per site, and is to be multiplied by both coverages. The adsorbate's atoms vibrate harmonically on a rigid slab, with imaginary modes and those under 50 cm⁻¹ raised to that, which understates the entropy of what is loosely bound. They leave out the layer's own vibrations and the entropy of its arrangements. The products apart have no energy here, so no rise to them is counted.", "°C": [200, 300, 400], "forward": {"rev-vdW-DF2_zero_point_change_to_the_top_eV": -0.03, "rev-vdW-DF2_prefactor_over_the_top_at_300_°C_per_s": "2.7e+12", "log10_rate_constant_per_s": {"rev-vdW-DF2": [7.5, 8.4, 9.0], "r²SCAN+rVV10": [6.3, 7.4, 8.1], "optB88-vdW": [7.2, 8.2, 8.8], "RPBE": [4.5, 5.9, 6.9], "range": [3.0, 2.5, 2.1], "range_without_RPBE": [1.2, 1.0, 0.9]}}, "from_the_gas": {"about": "Of an ideal gas that is trapped at every collision, and then either leaves or takes this step, on 15 sites a nm². It assumes a free way to where the path begins, which may be a ready hole in the layer, so the real chance may be orders of magnitude lower.", "collisions_per_site_and_s_at_10_Pa": [5000.0, 4600.0, 4200.0], "log10_chance_per_collision_if_the_way_in_is_free": {"rev-vdW-DF2": [0.0, 0.0, 0.0], "r²SCAN+rVV10": [0.0, 0.0, 0.0], "optB88-vdW": [0.0, 0.0, 0.0], "RPBE": [-11.0, -10.3, -9.7], "range": [11.0, 10.3, 9.7], "range_without_RPBE": [0.0, 0.0, 0.0]}}}, "in_rev-vdW-DF2": {"apart": {"RuCl2(CO)3*": "C to 1 Al; O to 1 Al; Cl to 1 Al (×2)", "Cl*": "Cl to 2 Al"}, "along_the_path": {"before": {"eV_against_the_top_on_the_structures_mesh": -0.32, "parting_Ru1–Cl8_Å": 2.49, "bonded": "C to 1 Al; O to 1 Al; Cl to 1 Al (×2)"}, "top": {"eV_against_the_top_on_the_structures_mesh": 0.0, "parting_Ru1–Cl8_Å": 3.06, "bonded": "Ru to 2 Al; C to 1 Al; O to 1 Al; Cl to 1 Al (×2)"}, "after": {"eV_against_the_top_on_the_structures_mesh": -0.33, "parting_Ru1–Cl8_Å": 3.89, "bonded": "Ru to 2 Al; C to 1 Al; O to 1 Al; Cl to 2 Al; Cl to 1 Al"}}, "at_the_top": {"bonds_to_the_slab_Å": {"Ru1–Al(s)": [2.83, 2.92], "C6–Al(s)": [2.11], "O7–Al(s)": [1.94], "Cl8–Al(s)": [2.21], "Cl9–Al(s)": [2.25]}, "own_bonds_Å": {"Ru1–C2": 1.92, "C2–O3": 1.15, "Ru1–C4": 1.85, "C4–O5": 1.16, "Ru1–C6": 1.86, "C6–O7": 1.26, "Ru1–Cl9": 2.62}, "bader_charge_e": -2.42, "bader_charges_e": {"Ru1": 0.52, "C2": 0.98, "O3": -1.08, "C4": 0.93, "O5": -1.1, "C6": 0.14, "O7": -1.29, "Cl8": -0.77, "Cl9": -0.74}, "work_function_eV": {"the_layer_alone": 4.9, "with_it": 5.57}, "wavenumbers_cm-1": "68i 47 59 79 91 99 116 120 131 152 210 215 245 268 308 353 388 402 426 447 508 536 555 656 1425 1963 2028", "to_the_nearest_spectators_Å": ["O7–H(l) 2.31", "Cl9–H(l) 2.63", "Cl8–H(l) 2.66"], "structure_Å": "Ru1 0.00 0.00 2.18; C2 0.63 0.50 3.93; O3 0.89 0.85 4.99; C4 -1.56 -0.55 3.02; O5 -2.49 -0.74 3.68; C6 -0.58 1.64 1.52; O7 -1.47 2.53 1.58; Cl8 3.01 0.48 1.92; Cl9 1.21 -2.32 2.10; Al(s) -1.17 -1.00 -0.19; Al(s) 0.50 1.48 -0.28; Al(s) -1.91 3.13 -0.20; Al(s) 3.02 -0.15 -0.19; Al(s) 1.33 -2.68 -0.12; H(l) -3.38 1.54 2.42; H(l) 0.01 -4.62 2.51; H(l) 4.40 -1.75 2.36"}}, "notes": ["On the clean face's lowest proposed path DFT found no saddle, as it only falls towards the products, so there is no top to compare.", "RuCl2(CO)3* is bound differently on the clean face (Ru to 1 Al; O to 1 Al; Cl to 1 Al (×2)), so the two faces' values are of unlike states."], "doubts": ["The barrier to getting through the layer from the gas has no estimate here, and may be what limits this step.", "Some of these results are doubtful; see the notes after them."], "notes_on_the_results": {"doubts": ["In rev-vdW-DF2 2 of 5 starts of RuCl2(CO)3* on the clean face didn't stay as they were. The lowest of those became Ru(CO)3* + 2 Cl*, 1.53 eV below the given state, which may be short-lived.", "On PET-MAD 28 of 112 starts of RuCl2(CO)3* on the clean face broke up, so it may split as it lands. Its state is only the lowest that stayed whole."]}, "run_times": ["a search for a fragment's layers with the learned potential PET-MAD (140 atoms): 3,608 s on 16 vCPUs (AMD EPYC).", "anneals by molecular dynamics, and relaxations with a learned potential, and not DFT (108 atoms): 121 s on one shared H100.", "relaxations with a learned potential, and not DFT (108 atoms): 1 s on one shared H100.", "rev-vdW-DF2 relaxation of a slab in our DFT code, 5 runs (108 atoms): 53 to 168 s each on 16 vCPUs (AMD EPYC).", "rev-vdW-DF2 single point on a slab in our DFT code, with a search for lower electronic states, 4 runs (108 to 117 atoms): 46 to 501 s each on 16 vCPUs (AMD EPYC, Intel Xeon).", "a search for a fragment's poses with the learned potential PET-MAD (93 atoms): 1,838 s on 16 vCPUs (Intel Xeon).", "a search for a step's saddles with the learned potential PET-MAD, 2 runs (93 to 117 atoms): 855 to 2,015 s each on 16 vCPUs (AMD EPYC).", "a search for a fragment's poses among spectators with the learned potential PET-MAD (117 atoms): 1,878 s on 16 vCPUs (Intel Xeon).", "rev-vdW-DF2 search for a saddle and its ends in our DFT code, with the learned potential PET-MAD choosing the steps (117 atoms): 693 s on 16 vCPUs (AMD EPYC).", "r²SCAN+rVV10 single point on a slab in our DFT code, with a search for lower electronic states, 2 runs (108 to 117 atoms): 190 to 279 s each on 16 vCPUs (Intel Xeon).", "optB88-vdW single point on a slab in our DFT code, with a search for lower electronic states, 2 runs (108 to 117 atoms): 87 to 120 s each on 16 vCPUs (Intel Xeon).", "RPBE single point on a slab in our DFT code, with a search for lower electronic states, 2 runs (108 to 117 atoms): 32 to 37 s each on 16 vCPUs (AMD EPYC).", "rev-vdW-DF2 force constants of an adsorbate by finite differences in our DFT code, 2 runs (117 atoms): 415 to 494 s each on 16 vCPUs (AMD EPYC)."]}